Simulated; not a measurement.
{"formula": "MnNpSn2S5", "space_group": "Cmc2_1", "property": "orbital make-up of the electronic states", "method": {"name": "r²SCAN+rVV10, with Löwdin's projections of the states", "program": "our DFT code", "known_error": "In our tests on 61 crystals, our DFT code and VASP agreed within 0.05 eV on a centre and 1 point on a share nine times in ten, but another choice of orbitals often changes a share by 10 to 60% of itself, and typically moves a centre by 0.1 eV, or by 0.3 for an early metal's d and 0.7 for a metal's p."}, "notes": ["Our DFT code projects the states on free atoms' orbitals, made orthogonal by Löwdin's method, and our own script averages over energy, so counts and shares are approximate.", "A shell's centre is the mean energy of the middle 80% of its filled states, over all its element's atoms, and its marks are the means around their 10% and 90% points. Its count includes its share of the bonds, so a formally empty shell has one too.", "Energies are from the valence-band top, and states are counted down to −12 eV, or −17 for Np 6d, Sn 5s, Sn 5p and S 3p. A shell may have gaps between its marks, so its centre is a mean and needn't be a level. Weight in a distant band can pull a mark far out, and the centre too.", "In reality the 5f states of Np are much changed by spin–orbit coupling and by correlation, which are left out, so their figures are only a rough guide.", "The shares of the highest filled and the lowest empty state are means over any states that are degenerate with them. Those within 0.3 eV can differ, since a flatter band nearby can outweigh that state.", "The rest of the states lies in shells that aren't named, such as most elements' outer s, or in no orbital, as between the atoms. Most metals' empty p shells aren't projected on, so their neighbours' counts and shares take in part of that weight.", "The d shell of Np is wide enough to take in part of the neighbours' states, so its weight in the filled states can be too high.", "These states are calculated without spin–orbit coupling, which would split Sn 5p.", "The remaining notes are on the crystal's structure and ground state.", "A partly filled 5f shell has several states in r²SCAN, and a calculation can end in one that is up to 0.1 eV per atom above the lowest, with another gap and another ranking of the magnetic orders.", "The ground state's moments on neptunium are the spins alone, without the orbital moments that spin–orbit coupling brings. The real moments on neptunium, and their order, may be quite different, or they may vanish.", "r²SCAN puts the filled 5f levels of neptunium too high and the empty ones too low, so the real gap may be much wider than r²SCAN's.", "r²SCAN+rVV10 can choose the wrong magnetic order, or give one to a crystal that really has none."], "caution": "The crystal's structure or ground state is in some doubt; see the notes after the results.", "structure": {"cell": {"a": 3.987, "b": 17.998, "c": 12.304}, "sites": [["Mn", "4a", 0, 0.0582, 0], ["Np", "4a", 0, 0.2851, 0.4366], ["Sn", "4a", 0, 0.3734, 0.7911], ["Sn", "4a", 0, 0.403, 0.1713], ["S", "4a", 0, -0.0021, 0.1698], ["S", "4a", 0, 0.1356, 0.4372], ["S", "4a", 0, 0.1851, 0.0754], ["S", "4a", 0, 0.2263, 0.7889], ["S", "4a", 0, 0.4362, 0.3929]], "relaxed_in": "r²SCAN+rVV10", "starting_structure": "a calculated one from the Alexandria database"}, "values": {"filled_shells": {"Mn 3d": {"electrons_per_atom": 5.3, "centre_eV": -2.89, "lower_mark_eV": -4.3, "upper_mark_eV": -1.1}, "Np 6d": {"electrons_per_atom": 2.3, "centre_eV": null, "lower_mark_eV": null, "upper_mark_eV": -1.7}, "Np 5f": {"electrons_per_atom": 3.9, "centre_eV": -1.14, "lower_mark_eV": -2.5, "upper_mark_eV": -0.6}, "Sn 5s": {"electrons_per_atom": 1.8, "centre_eV": -5.33, "lower_mark_eV": -9.0, "upper_mark_eV": -0.8}, "Sn 5p": {"electrons_per_atom": 1.6, "centre_eV": null, "lower_mark_eV": null, "upper_mark_eV": -1.0}, "S 3p": {"electrons_per_atom": 4.6, "centre_eV": -2.88, "lower_mark_eV": -5.0, "upper_mark_eV": -1.1}}, "shares_within_0.3_eV_of_the_valence_band_top_percent": {"S 3p": 49, "Sn 5s": 22, "Np 5f": 9, "Sn 5p": 8, "Mn 3d": 7, "Np 6d": 2, "the rest": 4}, "shares_within_0.3_eV_of_the_conduction_band_bottom_percent": {"Np 5f": 79, "S 3p": 10, "Mn 3d": 3, "Np 6d": 2, "Sn 5p": 2, "the rest": 3}, "shares_of_the_highest_filled_state_percent": {"S 3p": 44, "Sn 5s": 25, "Np 5f": 12, "Sn 5p": 7, "Mn 3d": 5, "Np 6d": 3, "the rest": 3}, "shares_of_the_lowest_empty_state_percent": {"Np 5f": 81, "Np 6d": 6, "S 3p": 5, "Mn 3d": 3, "Sn 5p": 2, "the rest": 2}}, "ground_state": {"method": "r²SCAN+rVV10", "program": "our DFT code", "energy_above_hull_meV_per_atom": 82, "magnetic_order": "antiferromagnetic"}, "notes_on_the_results": {"notes": ["Part of Np 6d lies far down, among the s bands, which pull its lower mark down to −12.8 eV, and can pull its centre too, which comes out at −4.97 eV, so neither is given as a value.", "Part of Sn 5p lies far down, among the s bands, which pull its lower mark down to −12.5 eV, and can pull its centre too, which comes out at −4.11 eV, so neither is given as a value.", "The remaining notes are on the crystal's structure and ground state.", "In its magnetic order, a distortion shifts atoms by up to 0.01 Å, which is averaged out in the structure that is given."]}, "run_times": {"this_property": ["Our DFT code, r²SCAN+rVV10 single point with density of states (36 atoms, 48 k-points, 245-point k-mesh for the density of states, spin-polarised): 13 min on 16 vCPUs (Intel Xeon)."]}}